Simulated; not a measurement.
{"formula": "SrTcH9", "space_group": "P6_3/mmc", "property": "spin–orbit splittings at the band edges", "method": {"name": "r²SCAN with spin–orbit coupling", "program": "dft", "known_error": "In our tests on 11 semiconductors with no atom heavier than tellurium, r²SCAN's split-off energies were typically 5% under the measured ones (in Carrier and Wei, arXiv:cond-mat/0403409), while its gaps are usually too narrow, and its spin splittings have had only one test against measurement (Sakano et al., arXiv:1205.3005)."}, "notes": ["The bands, and so the gap, were made self-consistent with spin–orbit coupling, with no atom moved.", "The crystal has an inversion, which with time reversal keeps every level twofold, so no band's spins are split.", "The remaining notes are on the crystal's structure and ground state.", "The gap in r²SCAN is typically 20 to 30% too narrow, by our tests."], "values": {"r²SCAN_gap_without_the_coupling_eV": 3.63, "r²SCAN_gap_with_the_coupling_eV": 3.55, "valence_top_at": "Γ", "conduction_bottom_at": "Γ", "valence_spin_splitting_meV": 0, "valence_spin_splitting_coefficient_α_eV_Å": 0, "conduction_spin_splitting_meV": 0, "conduction_spin_splitting_coefficient_α_eV_Å": 0}, "structure": {"cell": {"a": 5.008, "c": 9.181}, "sites": [["Sr", "2a", 0, 0, 0], ["Tc", "2c", "1/3", "2/3", 0.25], ["H", "6h", 0.1447, 0.2894, 0.25], ["H", "12k", 0.4711, 0.9422, 0.1213]], "relaxed_in": "r²SCAN", "starting_structure": "a guess, made by putting other elements into another crystal's structure, and relaxing or resizing it with learned potentials"}, "ground_state": {"method": "r²SCAN", "program": "dft", "energy_above_hull_meV_per_atom": 0, "magnetic_order": "none"}, "notes_on_the_results": {"notes": ["Without the coupling, neither edge is a threefold level that lies clear of the other bands, so no split-off energy is given."]}, "run_times": {"this_property": ["r²SCAN+SOC single point with band energies (22 atoms, 75 k-points, with a search for the band edges over many further k-points): 6 s on 16 vCPUs (AMD EPYC)."]}}